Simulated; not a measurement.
{"material": "amorphous Sb₂₇As₁₇Si₁₂Se₄₄", "nominal_atomic_percent": {"As": 17.0, "Sb": 27.0, "Se": 44.0, "Si": 12.0}, "how_its_cells_were_made": "A learned potential (a NEP) cooled 6 melts of about 100 atoms (starting temperature 1200 K) at 0.7 K/ps, under 0.3 GPa, and another, PET-MAD, annealed them. VASP, in r²SCAN+rVV10 without spin, then relaxed each glass's atoms and volume at 0 K. The melts were cooled under a load, which was chosen to bring six trial glasses near their measured densities. So fast a quench leaves more disorder than a real glass has, and the composition may really crystallise or unmix.", "cell": "Number 4 of 6. One cell's values scatter about the glass's.", "atoms_in_the_cell": {"As": 17, "Sb": 27, "Se": 44, "Si": 12}, "structure": {"method": "A learned potential's quench, last relaxed in r²SCAN+rVV10 by our DFT code.", "cubic_cell_side_angstrom": 14.474, "positions_angstrom": {"As": [[3.18, 14.28, 6.81], [0.43, 3.4, 13.94], [10.67, 10.4, 2.32], [9.86, 13.79, 5.49], [1.34, 9.26, 13.71], [9.27, 0.62, 3.5], [11.16, 1.64, 9.95], [13.94, 1.01, 6.81], [13.23, 0.55, 4.49], [12.02, 12.91, 4.68], [3.87, 14.05, 4.44], [0.61, 5.39, 12.37], [12.67, 12.9, 10.23], [7.25, 9.08, 3.4], [2.33, 12.16, 4.08], [11.34, 14.12, 8.47], [3.35, 11.22, 2.04]], "Sb": [[13.6, 9.75, 5.31], [4.61, 10.74, 4.38], [4.79, 12.89, 12.31], [7.22, 10.39, 10.12], [14.24, 12.11, 1.95], [7.89, 4.22, 8.37], [3.38, 10.45, 9.25], [11.41, 14.41, 12.07], [2.68, 1.78, 3.41], [7.47, 1.4, 5.4], [8.46, 2.0, 10.29], [5.55, 8.44, 1.33], [11.22, 2.34, 4.14], [0.82, 13.54, 9.85], [7.94, 11.9, 5.21], [1.93, 8.93, 1.85], [14.24, 11.51, 13.59], [13.82, 7.5, 13.66], [3.92, 4.54, 10.31], [1.86, 2.09, 6.26], [13.69, 8.41, 10.9], [10.4, 9.96, 4.93], [0.71, 13.1, 6.98], [11.45, 12.92, 2.08], [14.04, 4.2, 10.06], [11.53, 10.37, 10.95], [10.68, 5.38, 0.17]], "Se": [[5.4, 0.88, 11.8], [12.27, 2.62, 1.68], [8.2, 1.18, 0.01], [1.21, 11.04, 10.54], [10.29, 7.95, 14.46], [8.87, 8.66, 11.27], [0.14, 5.86, 8.18], [3.17, 5.02, 5.33], [5.84, 3.73, 13.98], [4.48, 12.76, 9.71], [5.57, 3.15, 7.73], [0.25, 7.42, 5.31], [2.63, 2.64, 13.39], [6.39, 5.91, 10.77], [11.69, 11.01, 13.48], [2.31, 13.37, 13.04], [2.87, 5.99, 12.3], [7.78, 10.68, 14.23], [12.71, 9.26, 7.96], [9.05, 11.19, 8.33], [0.94, 4.73, 1.4], [4.78, 0.26, 0.95], [3.38, 8.62, 5.26], [5.82, 2.9, 3.96], [7.26, 12.58, 2.72], [9.23, 13.07, 11.57], [6.44, 6.24, 5.63], [9.14, 7.8, 4.13], [11.28, 6.12, 6.49], [4.5, 9.1, 11.21], [9.38, 4.28, 12.64], [11.73, 6.67, 10.25], [14.11, 4.02, 4.72], [12.18, 6.24, 2.85], [6.61, 7.13, 13.83], [13.94, 9.56, 2.51], [7.64, 0.17, 8.63], [1.69, 2.88, 9.68], [8.78, 4.57, 1.73], [4.57, 6.27, 2.33], [6.47, 8.82, 8.19], [9.05, 3.28, 6.2], [3.56, 6.51, 8.6], [1.05, 0.57, 1.62]], "Si": [[5.3, 4.27, 5.71], [8.34, 10.7, 2.03], [13.47, 4.33, 2.54], [8.08, 3.48, 14.34], [8.32, 8.57, 13.5], [9.29, 13.24, 9.27], [12.99, 6.04, 4.99], [6.0, 1.47, 13.92], [5.28, 7.51, 9.66], [12.61, 7.03, 8.16], [2.67, 0.62, 0.03], [4.46, 6.76, 4.55]]}}, "density": {"method": "The volume that VASP's r²SCAN+rVV10 gave after the learned potential's quench.", "known_error": "It was about 4% under the measured density in 32 chalcogenide glasses and films.", "g_per_cm3": 4.59}, "thermal_conductivity": {"method": "Calculated by the harmonic theory of Allen and Feldman, in r²SCAN+rVV10 without spin, by our plane-wave PAW DFT code. That relaxed the cell's atoms again at its volume, to 0.003 eV/Å, and found its force constants by perturbation theory, at 300 eV and Γ. They were interpolated to 4×4×4 wavevectors, with the long-ranged forces of the Born charges. A mode's diffusivity sums its couplings to the others by the heat flux, and we gave that sum's delta function a Gaussian's standard deviation of 0.41 meV, which is four spacings of the lower half of the modes. The modes have Bose–Einstein statistics, and the structure is frozen at every temperature. Anharmonicity, the long free paths of sound waves, any electrons' heat and a film's interfaces are left out.", "known_error": "It usually reads low, and it failed its check on changes. For about 35 chalcogenide glasses and films at room temperature, it gave a median of about 0.75 of the measured value, and 0.6 to 1.15 for eight in ten. Most bulk selenides read about 0.7, as did Ge₂Sb₂Te₅, the best-measured film, while one laboratory's films and two Te-rich glasses mostly read high. It followed the changes among bulk Ge–Ga–Se glasses, but among like tellurides it did worse than assuming none. Other temperatures are unchecked, and many such glasses soften or crystallise below 600 K.", "at_300_k_w_per_m_k": 0.138, "along_x_y_and_z_at_300_k_w_per_m_k": [0.134, 0.14, 0.139], "by_temperature_w_per_m_k": {"100 K": 0.125, "150 K": 0.132, "200 K": 0.135, "250 K": 0.137, "300 K": 0.138, "400 K": 0.139, "500 K": 0.139, "600 K": 0.14}}, "dielectric_response": {"method": "Perturbation theory in r²SCAN+rVV10 by our DFT code, on one shifted k-point, with the ions' part from the harmonic modes at Γ. One soft mode can dominate that part in a cell.", "known_error": "These weren't checked against measurements, and defect levels in a quenched cell's gap can inflate them. In 99 chalcogenide cells the electronic constant was a median 6% above that of a method in VASP, and the static one 9%. In this cell, the program warned that the k-points may be too few for this response.", "electronic_dielectric_constant": 10.1, "static_dielectric_constant": 16.2, "mean_born_charges_e": {"As": -0.21, "Sb": 1.69, "Se": -1.63, "Si": 2.47}}, "run_times": ["r²SCAN+rVV10 relaxation, perturbation theory with a field and Allen–Feldman sums in our DFT code (100 atoms): 1,042 s on 16 vCPUs (AMD EPYC)."]}